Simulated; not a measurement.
{"formula": "CaNi2", "space_group": "Fd-3m", "property": "magnetic ground state among collinear orders", "method": {"name": "r²SCAN", "program": "dft", "known_error": "On metals of V to Ni other than oxides and halides in our tests, it told rightly whether a magnet has a net moment or is an antiferromagnet in 82 of 96, made strong magnets' net moments 14% too large on average, and gave moments to 13 of 22 that have no magnetic order."}, "notes": ["The moments are spins alone, and a site's is that within a sphere whose radius is about 0.4 of its atom's shortest bond.", "Moments that are too large can reverse the polarisation's sign, as they do in iron.", "In our tests r²SCAN made most magnetic metals' net moments too large, a few by over half. A weak moment can be several times too large, and even a large one may not be real."], "caution": "Some of these results are doubtful; see the notes after them.", "structure": {"origin_choice": 2, "cell": {"a": 7.12}, "sites": [["Ca", "8a", 0.125, 0.125, 0.125], ["Ni", "16d", 0.5, 0.5, 0.5]], "relaxed_in": "r²SCAN", "starting_structure": "a calculated one from the Materials Project"}, "values": {"magnetic_order": "ferromagnetic", "kind_of_order_is_decided_in_this_method": false, "net_moment_μB_per_formula_unit": 0.39, "magnetisation_T": 0.1, "site_moments_μB": {"Ni": 0.25}, "spin_polarisation_at_fermi_level_percent": -16, "list_of_orders": [{"order": "parallel spins", "energy_meV_per_magnetic_atom": 0}, {"order": "no moments", "energy_meV_per_magnetic_atom": 3.9}]}, "measured": ["Measurements find no magnetic order, down to 2 K, by magnetisation and heat capacity, on a single crystal (Jesche et al., arXiv:1204.6355, 2012)."], "ground_state": {"method": "r²SCAN", "program": "dft", "energy_above_hull_meV_per_atom": 0}, "notes_on_the_results": {"notes": ["By their coarse meshes of k-points, the list's energies can be several meV off.", "The polarisation is averaged over about 0.1 eV, and is negative since it favours the minority spin.", "The magnetic order is undecided, since the lowest states are too close to rank with confidence. One of them has no moments, and the values are for another. DFT often gives a metal weak moments that the real one lacks, so this one's may not be real.", "This is the lowest state found from seven collinear starts. The list's distances and energies, per Ni, are from rougher runs with fewer k-points, on the structure relaxed from parallel spins. With the full k-points, and relaxed only where that promised a gain, the best other state lies 2.8 meV per Ni higher."]}}